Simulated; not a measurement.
{"formula": "Na4LiCe3Se8", "space_group": "R-3m", "property": "magnetic moments under pressure", "method": {"name": "r²SCAN+rVV10, from cells of slightly less and more volume with the shape and atoms relaxed, at 0 K", "program": "dft", "known_error": "In our tests of r²SCAN on three strongly magnetic metals, the net moment's fall with pressure was within 12% of the measured one in two of them, but three times too small in YFe₂, and in 29 crystals whose d ln m/d ln V was 1 or more, another meta-GGA found no magnetic order in half, and typically differed by a factor of two in the rest."}, "notes": ["The remaining notes are on the crystal's structure and ground state.", "r²SCAN leaves the 4f electron of trivalent Ce at the Fermi level, which can make an insulator a metal. A partly filled 4f shell has several states in r²SCAN, and a calculation can end in one that is up to 0.1 eV per atom above the lowest.", "r²SCAN+rVV10 can give a metal moments that are too large, or that the real one lacks, and can choose the wrong order."], "caution": "Some of these results are doubtful; see the notes after them.", "values": {"log_moment_slope_with_log_volume": 0.52, "hydrostatic_bulk_modulus_GPa": 37.5}, "structure": {"cell": {"a": 8.367, "c": 20.356}, "sites": [["Na", "3a", 0, 0, 0], ["Na", "9e", 0.5, 0, 0], ["Li", "3b", 0, 0, 0.5], ["Ce", "9d", 0.5, 0, 0.5], ["Se", "6c", 0, 0, 0.2471], ["Se", "18h", 0.1649, 0.8351, 0.09]], "relaxed_in": "r²SCAN+rVV10", "starting_structure": "a calculated one from the Alexandria database"}, "ground_state": {"method": "r²SCAN+rVV10", "program": "dft", "energy_above_hull_meV_per_atom": 23, "magnetic_order": "ferromagnetic", "kind_of_order_is_decided_in_this_method": false}, "notes_on_the_results": {"notes": ["With 2% less and more volume (steps of 0.02 in ln V), and the shape and atoms relaxed, in the same magnetic order, the pressure changes by +0.78 and −0.72 GPa, which is a bulk modulus of 37.5 GPa. Each 1% of volume changes a by 0.27% and c by 0.46%.", "The integral of the spin density's size, which is 0.10 μB per atom, changes by −1.03% when squeezed and by +1.06% when stretched, so d ln m/d ln V is 0.52. The net moment doesn't change.", "Its elastic constants didn't settle whether the structure is mechanically stable, and these results are for it with its symmetry kept.", "The remaining notes are on the crystal's structure and ground state.", "The magnetic order is undecided, since the lowest states are too close to rank with confidence.", "The ground state's Fermi level lies less than 0.1 eV above a gap of about 0.6 eV, with 1 electron between them for every 16 atoms, and less than 0.1 eV below a gap of about 0.4 eV, with 2 holes between them for every 16 atoms."]}, "run_times": {"this_property": ["r²SCAN+rVV10 relaxation in a fixed cell, 5 runs (16 atoms, 6×6×6 k-mesh, spin-polarised): from 3.8 min to 5.8 min (both of those: 3 steps) on 16 vCPUs (Intel Xeon), summing to 23 min."]}}